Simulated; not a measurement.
{"formula": "Sr2GaSi", "space_group": "P2_1/m", "property": "relaxed structure and formation energy", "method": {"name": "r²SCAN", "program": "dft", "known_error": "On alloys and other crystals with few anions or none in our tests, it missed measured formation enthalpies by 0.05 eV per atom and volumes by 1.5% on average. Its competing phases and elements may have used any of our builds. Put on one zero, their energies agreed within 0.13 meV per atom in nine of ten, but about one magnetic run in fifty ended in another state."}, "notes": ["A learned potential took the relaxation's first steps, and DFT finished it. No distortion of lower symmetry was looked for, except any that an order of spins or orbitals brings, so the crystal may be unstable against one.", "The hull is built from a list of measured and predicted phases of these elements, in the same method. Most of those were relaxed by a learned potential and then loosely by DFT, which in a few left the potential's cell as it was.", "The states at the Fermi level are averaged over about 0.1 eV.", "A label such as Sr1 counts that element's sites, in the structure's order.", "The formation energy is relative to fcc Sr (ferromagnetic in r²SCAN, unlike the real metal; the moments lower that metal by about 8 meV per Sr atom), α-Ga and diamond Si."], "structure": {"cell": {"a": 6.346, "b": 4.211, "c": 9.236, "beta": 107.55}, "sites": [["Sr", "2e", 0.2071, 0.25, 0.4286], ["Sr", "2e", 0.713, 0.25, 0.9312], ["Ga", "2e", 0.6545, 0.25, 0.2808], ["Si", "2e", 0.1579, 0.25, 0.7815]], "relaxed_in": "r²SCAN", "before_relaxation": {"source": "a calculated one from the Alexandria database", "space_group": "P2_1/m", "cell": {"a": 6.363, "b": 4.239, "c": 9.254, "beta": 107.63}, "sites": [["Sr", "2e", 0.2058, 0.25, 0.4271], ["Sr", "2e", 0.7144, 0.25, 0.9323], ["Ga", "2e", 0.6518, 0.25, 0.2812], ["Si", "2e", 0.1584, 0.25, 0.7813]]}}, "values": {"formation_energy_eV_per_atom": -0.53, "energy_above_hull_meV_per_atom": 12, "cohesive_energy_eV_per_atom": 3.3, "band_gap_eV": 0.0, "states_at_fermi_level_per_eV_per_atom": 0.52, "unenhanced_sommerfeld_coefficient_mJ_per_K2_per_mol_of_atoms": 1.21, "density_g_per_cm3": 3.85, "volume_Å3_per_atom": 29.41, "magnetic_order": "none", "dimensions_of_bonding": 3, "is_polar": false, "nearest_neighbours_Å": {"Ga–Si": 2.57, "Sr–Si": 3.29}, "neighbours": {"Sr1": "3 Si (2 at 3.29 and 1 at 3.37 Å), 4 Ga (2 at 3.31, 1 at 3.36 and 1 at 3.50 Å) and 8 Sr at 3.89 to 4.21 Å", "Sr2": "4 Si (2 at 3.29, 1 at 3.37 and 1 at 3.50 Å), 3 Ga (2 at 3.31 and 1 at 3.36 Å) and 8 Sr at 3.93 to 4.21 Å", "Ga": "2 Si at 2.57 Å (110° apart) and 7 Sr (4 at 3.31, 2 at 3.36 and 1 at 3.50 Å)", "Si": "2 Ga at 2.57 Å (110° apart) and 7 Sr (4 at 3.29, 2 at 3.37 and 1 at 3.50 Å)"}, "lowest_mixture_of_other_formulas": [{"formula": "Sr3Ga2Si2", "space_group": "Immm", "share_of_atoms": 0.438, "formation_energy_eV_per_atom": -0.585, "structure_is_by_analogy": true}, {"formula": "Sr2Si", "space_group": "Pnma", "share_of_atoms": 0.375, "formation_energy_eV_per_atom": -0.463, "structure_is_from": "the Materials Project"}, {"formula": "SrGa2", "space_group": "P6/mmm", "share_of_atoms": 0.188, "formation_energy_eV_per_atom": -0.602, "structure_is_from": "the Materials Project"}], "energy_above_that_mixture_meV_per_atom": 12}, "notes_on_the_results": {"notes": ["Another structure of this formula, one from the Materials Project in space group Amm2, lies 9 meV per atom below the crystal. That structure has a formation energy of −0.540 eV per atom and 29.4 Å³ per atom, and is listed with 4 atoms in its primitive cell. On its own mesh of k-points, that structure's gap is zero in r²SCAN.", "Weak moments appear on a coarse mesh of k-points, but not on the finest."]}, "run_times": {"relaxation_and_ground_state": ["The learned potential PET-MAD, first guess at the structure, which DFT may not use (8 atoms): 17 s on 4 vCPUs (AMD EPYC).", "r²SCAN single point, 5 runs (8 atoms): from 9 s (140 k-points, light settings) to 27 s (140 k-points, spin-polarised, light settings) on 4 vCPUs (AMD EPYC), summing to 87 s.", "r²SCAN single point, 2 runs (8 atoms, 378 k-points, spin-polarised): 27 to 31 s each on 16 vCPUs (AMD EPYC).", "r²SCAN relaxation (8 atoms, 168 k-points, spin-polarised, 5 steps): 24 s on 16 vCPUs (AMD EPYC).", "r²SCAN single point with band energies (8 atoms, 200 k-points, bands at 272 k-points): 9 s on 16 vCPUs (AMD EPYC).", "Together these used 31 vCPU-minutes."]}}